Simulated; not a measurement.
{"formula": "Cu8AlSi2", "space_group": "Immm", "property": "electric field gradients and quadrupole couplings", "method": {"name": "r²SCAN", "program": "dft", "known_error": "In our tests on 74 crystals, 83 quadrupole couplings of various elements lay typically 10% from the measured ones, and within 25% four times in five, though small ones can be far off."}, "notes": ["The gradients are for atoms at rest. Vzz is the tensor's principal value of largest size. A coupling is the size of eQVzz/h, for the isotope's tabulated quadrupole moment Q (Stone, IAEA, INDC(NDS)-0833, 2021). A site's number counts its element's sites in the structure's order."], "caution": "Some of these results are doubtful; see the notes after them.", "values": {"sites": {"Cu1": {"Vzz_1e21_V_per_m2": 0.59, "asymmetry": 0.22, "Vzz_axis": "along b (towards a neighbouring Cu)", "isotope": "63Cu", "quadrupole_coupling_size_MHz": 3.14, "highest_NQR_line_MHz": 1.58}, "Cu2": {"Vzz_1e21_V_per_m2": 1.09, "asymmetry": 0.36, "Vzz_axis": "along a", "isotope": "63Cu", "quadrupole_coupling_size_MHz": 5.8, "highest_NQR_line_MHz": 2.96}, "Cu3": {"Vzz_1e21_V_per_m2": 1.4, "asymmetry": 0.79, "Vzz_axis": "at 61° to its shortest bond (to Si)", "isotope": "63Cu", "quadrupole_coupling_size_MHz": 7.47, "highest_NQR_line_MHz": 4.11}, "Al": {"Vzz_1e21_V_per_m2": -1.49, "asymmetry": 0.5, "isotope": "27Al", "quadrupole_coupling_size_MHz": 5.3, "highest_NQR_line_MHz": 1.52}, "Si": {"Vzz_1e21_V_per_m2": 2.04, "asymmetry": 0.86}}}, "structure": {"cell": {"a": 3.818, "b": 6.249, "c": 11.304}, "sites": [["Cu", "4g", 0, 0.291, 0], ["Cu", "4i", 0, 0, 0.1593], ["Cu", "8l", 0, 0.2215, 0.3425], ["Al", "2b", 0, 0.5, 0.5], ["Si", "4j", 0.5, 0, 0.3182]], "relaxed_in": "r²SCAN", "starting_structure": "a calculated one from the Alexandria database"}, "ground_state": {"method": "r²SCAN", "program": "dft", "energy_above_hull_meV_per_atom": 41, "magnetic_order": "none"}, "notes_on_the_results": {"notes": ["By Löwdin's projections, Cu1's d orbitals hold 9.73 electrons, and dxy + dx²−y² − (dxz + dyz)/2 − dz² is +0.01, with z along the axis of Vzz; Cu2's d orbitals hold 9.74 electrons, and dxy + dx²−y² − (dxz + dyz)/2 − dz² is +0.02, with z along the axis of Vzz; Cu3's d orbitals hold 9.73 electrons, and dxy + dx²−y² − (dxz + dyz)/2 − dz² is −0.01, with z along the axis of Vzz. These counts move charge from anions to cations, so they compare only between sites with like neighbours, and to about 0.03 electron. A positive imbalance makes Vzz more positive, but uneven p orbitals, which aren't counted, often outweigh it.", "At Al and Si, a coarser mesh of k-points may change the gradient by up to a quarter, or by 0.04 × 10²¹ V/m² where it is small.", "Where the asymmetry is near 1, Vzz's sign and axis say little."]}, "run_times": {"this_property": ["r²SCAN single point with electric field gradients (11 atoms, 1,536 k-points): 22 s on 16 vCPUs (AMD EPYC).", "r²SCAN single point with electric field gradients (11 atoms, 648 k-points): 32 s on 4 vCPUs (AMD EPYC).", "r²SCAN single point (11 atoms, 648 k-points): 46 s on 4 vCPUs (AMD EPYC).", "Together these used 11 vCPU-minutes."]}}